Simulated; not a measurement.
{"series": "Guests making the same hops into vacancies of amorphous Ta₅₀Si₂₀N₃₀, in which only the guest changes", "guest": "Y", "host": "amorphous Ta₅₀Si₂₀N₃₀", "what": "One Y atom on a site of Ta, hopping into a vacancy of that site's element beside it. A real glass needn't diffuse by vacancies, which can close up, above all when it's warm.", "method": "Plane-wave PAW DFT in our DFT code, in neutral cells at the host's own lattice, with a Gaussian smearing of 0.1 eV and no vibrational terms. r²SCAN relaxed the atoms to about 0.025 eV/Å, and ran climbing-image elastic bands to 0.06, at the one k-point (¼, ¼, ¼) and without the program's default test that a top has only one unstable direction. Its energies are single points with a search for lower electronic states, on a shifted 2×2×2 mesh, with a smooth cutoff centred on 510 eV, and are extrapolated to no smearing. PBEsol and RPBE have the same structures, scaled to the host's volume in that functional, with no relaxation or search of their own, so a very low barrier can come out negative. They start from r²SCAN's state, or for a foreign guest from V to Ni afresh, with a moment on it.", "search": "The learned potential PET-MAD-S 1.6 tried 24 random vacancies, each with up to three of its nearest like atoms. 23 stayed open at both ends of a hop with a barrier, and each took its easiest such hop. r²SCAN ran 12 of them for the host's own atom, and these are among those that it confirmed. So they aren't a fair sample of all its sites, and probably favour that atom over a guest. A guest starts from that atom's band. The potential also relaxed three bowed paths for it, and r²SCAN ran the lowest that went another way, if that was about as low. Other neighbours' hops, and the vacancy's way back round the guest, weren't tried.", "definitions": "The substitution energy is that of exchanging a host atom for the guest, with both elements as reservoirs. It and the binding count from any lower state to which the host relaxed once its atom was put back (host_settled_by_eV). A vacancy's formation energy is against its own element too. The binding is positive where the guest makes the vacancy cheaper to form. The barrier is the path's top over its start. The activation over the host's own atom is the guest's barrier, less that atom's on the same hop and less the binding. An element's reference is its crystal, relaxed in each functional: hexagonal close-packed Y (μB an atom: 0.7 in r²SCAN, though the real metal is no magnet); body-centred cubic Ta. A rate is (kT/h) exp(−barrier/kT), with that prefactor assumed, for a guest that is already at the start. It ignores the hop back, and so is no rate of diffusion. Neighbours lie within 0.45 Å of the sum of the two covalent radii. Charges and volumes are Bader's, and are null where the program warned of unstable basins at or beside the guest, and for Be, whose charges proved erratic. Moments are Hirshfeld's, and in a host that is otherwise no magnet a small one on the cell alone may be an artefact. atoms_near lists those within 3.6 Å of the guest, by their x, y and z from it in Å. band is at the one k-point, and gives each image's distance of the guest from its start in Å, and its energy in eV. Of the other bands, an unfinished one was usually stopped as too high, so its top is no saddle, and one to no well ends under 0.05 eV below its top. band's_warnings are the program's own codes. estimated_change_at_a_relaxed_volume_eV comes from the pressures and the bulk modulus, and isn't included in any value.", "lab_check": "This sort of host hasn't been checked. In metallic glasses, changes between guests in the main method's mean activation over the host's own atom missed those in measured activation energies of diffusion by 105% of their size.", "known_errors": "Sites differ, and one guest's barriers in one host scatter by a median 60% of their mean. A missed path leaves a barrier too high. Twice as many bowed paths from another seed moved 48 barriers by a mean of 0.000 eV (0.0% of their mean size). Going from the one k-point to the mesh moved 1309 barriers of voids and vacancies by a mean of 0.05 eV (5% of their mean size), and a 3×3×3 mesh then moved 16 voids' barriers by a mean of 0.02 eV (1% of their mean size). VASP's r²SCAN, on the same structures, differed from 23 barriers by a mean of 0.005 eV (0.5% of their mean size). The test of a top's order left 13 voids' barriers unchanged, 12 of them in metallic glasses. Three more, in trial cells of nitrides, gave no comparison, as the repeat found a lower start. No larger cell was tried.", "the_host": {"cells": "3 periodic cells with no surface, chosen from four or five for a low energy and no strong Bragg peak, though so small a cell can be partly ordered or demixed. Learned potentials quenched them from the melt (NEP89, under 1 GPa, at about 9, 30 and 100 K/ps), with springs to keep hot anions from pairing. The learned PET-MAD-S 1.6 annealed each briefly and kept whichever of 750 or more local disturbances, swaps of unlike atoms among them, lowered it, and r²SCAN relaxed it to about zero stress. Such a glass can still settle further, and a deposited film can be more porous, less pure or crystalline.", "atoms_in_a_cell": {"N": 33, "Si": 22, "Ta": 55}, "in_r²SCAN_without_spin": {"density_g_cm3": 12.28, "one_cell's_rough_bulk_modulus_GPa": 220, "states_at_the_Fermi_level_per_eV_and_atom": 0.37, "mean_Bader_charges_e": {"N": -1.72, "Si": -0.85, "Ta": 1.37}}}, "over_the_hops": {"on_Ta_sites": {"substitution_energy_eV": {"count": 4, "mean": {"r²SCAN": -0.19, "PBEsol": -0.22, "RPBE": -0.19}, "r²SCAN's_range": [-1.01, 0.24], "r²SCAN's_standard_error": 0.28, "methods'_agreement_beyond_0.05_eV": {"on_each_member's_sign": {"agree": 2, "disagree": 0, "too_close_to_tell": 2}, "on_each_pair's_order": {"agree": 5, "disagree": 0, "too_close_to_tell": 1}}}, "binding_to_the_vacancy_eV": {"count": 3, "mean": {"r²SCAN": 0.8, "PBEsol": 0.76, "RPBE": 0.76}, "r²SCAN's_range": [0.44, 1.07], "r²SCAN's_standard_error": 0.19, "methods'_agreement_beyond_0.05_eV": {"on_each_member's_sign": {"agree": 3, "disagree": 0}, "on_each_pair's_order": {"agree": 2, "disagree": 1}}}, "barrier_eV": {"count": 3, "mean": {"r²SCAN": 0.66, "PBEsol": 0.72, "RPBE": 0.65}, "r²SCAN's_range": [0.23, 1.35], "r²SCAN's_standard_error": 0.35, "methods'_agreement_beyond_0.05_eV": {"on_each_member's_sign": {"agree": 3, "disagree": 0}, "on_each_pair's_order": {"agree": 3, "disagree": 0}}}, "activation_over_the_host's_own_atom_eV": {"count": 3, "mean": {"r²SCAN": -1.94, "PBEsol": -1.8, "RPBE": -1.72}, "r²SCAN's_range": [-2.49, -1.26], "r²SCAN's_standard_error": 0.36, "methods'_agreement_beyond_0.05_eV": {"on_each_member's_sign": {"agree": 3, "disagree": 0}, "on_each_pair's_order": {"agree": 3, "disagree": 0}}}}}, "hops": [{"hop": 1, "cell": 1, "between_sites_of": "Ta", "barrier_eV": {"r²SCAN": 0.23, "PBEsol": 0.17, "RPBE": 0.24}, "end_over_start_eV": {"r²SCAN": -0.21, "PBEsol": -0.28, "RPBE": -0.15}, "substitution_energy_eV": {"r²SCAN": 0.24, "PBEsol": 0.2, "RPBE": 0.21}, "binding_to_the_vacancy_eV": {"r²SCAN": 0.89, "PBEsol": 0.96, "RPBE": 0.88}, "activation_over_the_host's_own_atom_eV": {"r²SCAN": -2.49, "PBEsol": -2.44, "RPBE": -2.26}, "barrier_of_the_host's_own_atom_eV": {"r²SCAN": 1.83, "PBEsol": 1.65, "RPBE": 1.61}, "vacancy's_formation_energy_with_no_guest_eV": {"r²SCAN": 1.97, "PBEsol": 2.22, "RPBE": 1.62}, "log10_of_the_hop's_rate_per_s": {"100 °C": {"r²SCAN": 9.8, "PBEsol": 10.6, "RPBE": 9.7, "spread": 0.9}, "400 °C": {"r²SCAN": 11.4, "PBEsol": 11.9, "RPBE": 11.4, "spread": 0.5}}, "in_r²SCAN": {"with_no_vacancy": {"distance_from_the_site_Å": 0.1, "neighbours": {"N": {"count": 2, "shortest_Å": 2.27, "mean_Å": 2.28}, "Si": {"count": 4, "shortest_Å": 2.7, "mean_Å": 2.92}, "Ta": {"count": 9, "shortest_Å": 2.97, "mean_Å": 3.29}}, "charge_e": 1.54, "volume_Å³": 13.3, "moment_μB": 0.0}, "at_the_start": {"neighbours": {"N": {"count": 2, "shortest_Å": 2.24, "mean_Å": 2.32}, "Si": {"count": 3, "shortest_Å": 2.82, "mean_Å": 2.9}, "Ta": {"count": 9, "shortest_Å": 3.06, "mean_Å": 3.42}}, "charge_e": 1.66, "volume_Å³": 14.7, "moment_μB": 0.0, "atoms_near": "N -1.79 1.07 -0.81; N 1.37 1.64 1.11; Si -1.99 -1.79 0.89; Si 2.64 -1.23 0.41; Si -0.58 -0.85 2.76; Ta 2.74 1.27 -0.50; Ta 0.70 -3.10 -0.01; Ta -2.31 1.99 1.03; Ta -0.81 2.60 -1.81; Ta 0.00 1.77 2.83; Ta 2.27 -1.25 -2.28; Ta -3.48 -0.09 -0.64"}, "at_the_top": {"neighbours": {"N": {"count": 3, "shortest_Å": 2.25, "mean_Å": 2.76}, "Si": {"count": 4, "shortest_Å": 2.82, "mean_Å": 3.2}, "Ta": {"count": 9, "shortest_Å": 3.11, "mean_Å": 3.43}}, "charge_e": 1.69, "volume_Å³": 15.3, "moment_μB": 0.0, "atoms_near": "N -1.71 1.45 -0.21; Si -1.73 -1.56 1.60; N -2.44 -1.20 -1.24; N 1.60 1.87 1.79; Ta 0.98 -2.87 0.71; Si 2.84 -0.98 1.09; Ta -0.46 2.96 -1.12; Ta 2.63 -1.03 -1.62; Ta -3.31 0.11 0.13; Ta 2.95 1.50 0.26; Si 0.51 -0.59 -3.26; Si -0.24 -0.60 3.36; Ta -2.02 2.20 1.76; Ta -1.65 -3.03 -0.73; Si -1.01 1.23 -3.18"}, "moving_most_across_the_top": "the guest", "at_the_end": {"neighbours": {"N": {"count": 2, "shortest_Å": 2.28, "mean_Å": 2.34}, "Si": {"count": 3, "shortest_Å": 2.85, "mean_Å": 2.95}, "Ta": {"count": 10, "shortest_Å": 3.14, "mean_Å": 3.38}}, "charge_e": 1.68, "volume_Å³": 14.6, "moment_μB": 0.0}, "jump_Å": 1.7, "neighbours_left_behind": 5, "other_atoms_that_moved_over_1_Å": [], "band": [[0.0, 0.0], [0.2, 0.0], [0.4, 0.06], [0.8, 0.2], [1.2, 0.07], [1.5, -0.17], [1.7, -0.23]], "moved_with_spin": false, "rise_in_the_cell's_pressure_from_start_to_top_GPa": -0.2, "estimated_change_at_a_relaxed_volume_eV": {"barrier": 0.01}}}, {"hop": 2, "cell": 1, "between_sites_of": "Ta", "barrier_eV": {"r²SCAN": 1.35, "PBEsol": 1.52, "RPBE": 1.3}, "end_over_start_eV": {"r²SCAN": 0.72, "PBEsol": 0.78, "RPBE": 0.68}, "substitution_energy_eV": {"r²SCAN": -1.01, "PBEsol": -1.03, "RPBE": -0.97}, "binding_to_the_vacancy_eV": {"r²SCAN": 0.44, "PBEsol": 0.4, "RPBE": 0.4}, "activation_over_the_host's_own_atom_eV": {"r²SCAN": -1.26, "PBEsol": -1.06, "RPBE": -1.06}, "barrier_of_the_host's_own_atom_eV": {"r²SCAN": 2.17, "PBEsol": 2.18, "RPBE": 1.96}, "vacancy's_formation_energy_with_no_guest_eV": {"r²SCAN": 1.05, "PBEsol": 1.35, "RPBE": 0.87}, "log10_of_the_hop's_rate_per_s": {"100 °C": {"r²SCAN": -5.4, "PBEsol": -7.6, "RPBE": -4.7, "spread": 2.9}, "400 °C": {"r²SCAN": 3.0, "PBEsol": 1.8, "RPBE": 3.4}}, "in_r²SCAN": {"with_no_vacancy": {"distance_from_the_site_Å": 0.3, "neighbours": {"N": {"count": 3, "shortest_Å": 2.32, "mean_Å": 2.48}, "Si": {"count": 4, "shortest_Å": 2.84, "mean_Å": 2.91}, "Ta": {"count": 10, "shortest_Å": 3.15, "mean_Å": 3.34}}, "charge_e": 1.63, "volume_Å³": 13.6, "moment_μB": 0.0}, "at_the_start": {"neighbours": {"N": {"count": 3, "shortest_Å": 2.35, "mean_Å": 2.52}, "Si": {"count": 4, "shortest_Å": 2.85, "mean_Å": 2.95}, "Ta": {"count": 9, "shortest_Å": 3.2, "mean_Å": 3.4}}, "charge_e": 1.71, "volume_Å³": 14.2, "moment_μB": 0.0, "atoms_near": "N 0.91 -1.21 1.80; N -0.72 1.90 -1.22; N 1.72 -2.02 -1.04; Si -1.45 -2.34 -0.74; Si -0.93 1.56 2.23; Si -2.53 -0.68 1.32; Si 2.90 1.12 0.35; Ta -0.22 0.91 -3.06; Ta 1.75 0.59 2.71; Ta 2.84 -1.41 0.87; Ta 0.32 -1.99 -2.60; Ta 2.68 -0.43 -2.04; Ta 1.14 2.98 -1.27; N 1.90 1.44 -2.50; Ta -0.64 -1.02 3.27; Ta -1.56 3.18 0.29"}, "at_the_top": {"neighbours": {"N": {"count": 2, "shortest_Å": 2.21, "mean_Å": 2.51}, "Si": {"count": 4, "shortest_Å": 2.68, "mean_Å": 2.87}, "Ta": {"count": 7, "shortest_Å": 3.06, "mean_Å": 3.57}}, "charge_e": 1.73, "volume_Å³": 15.2, "moment_μB": 0.0}, "moving_most_across_the_top": "the guest", "at_the_end": {"neighbours": {"N": {"count": 3, "shortest_Å": 2.28, "mean_Å": 2.5}, "Si": {"count": 4, "shortest_Å": 2.79, "mean_Å": 2.81}, "Ta": {"count": 9, "shortest_Å": 2.97, "mean_Å": 3.42}}, "charge_e": 1.71, "volume_Å³": 13.7, "moment_μB": 0.0}, "jump_Å": 2.49, "neighbours_left_behind": 10, "other_atoms_that_moved_over_1_Å": [], "band": [[0.0, 0.0], [0.2, 0.09], [0.7, 0.49], [1.1, 1.02], [1.5, 1.29], [1.9, 1.09], [2.2, 0.76], [2.5, 0.62]], "moved_with_spin": false, "rise_in_the_cell's_pressure_from_start_to_top_GPa": 0.62, "estimated_change_at_a_relaxed_volume_eV": {"barrier": -0.03}}}, {"hop": 3, "cell": 2, "between_sites_of": "Ta", "barrier_eV": {"r²SCAN": 0.4, "PBEsol": 0.48, "RPBE": 0.43}, "end_over_start_eV": {"r²SCAN": 0.0, "PBEsol": 0.01, "RPBE": 0.02}, "substitution_energy_eV": {"r²SCAN": 0.02, "PBEsol": -0.01, "RPBE": 0.01}, "binding_to_the_vacancy_eV": {"r²SCAN": 1.07, "PBEsol": 0.91, "RPBE": 0.98}, "activation_over_the_host's_own_atom_eV": {"r²SCAN": -2.06, "PBEsol": -1.89, "RPBE": -1.85}, "barrier_of_the_host's_own_atom_eV": {"r²SCAN": 1.39, "PBEsol": 1.46, "RPBE": 1.3}, "vacancy's_formation_energy_with_no_guest_eV": {"r²SCAN": 1.2, "PBEsol": 1.54, "RPBE": 0.99}, "log10_of_the_hop's_rate_per_s": {"100 °C": {"r²SCAN": 7.5, "PBEsol": 6.4, "RPBE": 7.1, "spread": 1.1}, "400 °C": {"r²SCAN": 10.2, "PBEsol": 9.6, "RPBE": 9.9, "spread": 0.6}}, "in_r²SCAN": {"with_no_vacancy": {"distance_from_the_site_Å": 0.1, "neighbours": {"N": {"count": 4, "shortest_Å": 2.3, "mean_Å": 2.45}, "Si": {"count": 3, "shortest_Å": 2.6, "mean_Å": 2.75}, "Ta": {"count": 9, "shortest_Å": 2.91, "mean_Å": 3.33}}, "charge_e": 1.62, "volume_Å³": 12.5, "moment_μB": 0.0}, "at_the_start": {"neighbours": {"N": {"count": 3, "shortest_Å": 2.18, "mean_Å": 2.32}, "Si": {"count": 3, "shortest_Å": 2.69, "mean_Å": 2.76}, "Ta": {"count": 9, "shortest_Å": 3.13, "mean_Å": 3.5}}, "charge_e": 1.78, "volume_Å³": 13.7, "moment_μB": 0.0, "atoms_near": "N 0.58 -1.99 -0.65; N 2.29 0.32 -0.61; N -1.26 1.67 1.17; Si 0.67 -0.37 2.58; Si -0.42 1.58 -2.21; Si -2.02 -0.29 -1.95; Ta 2.57 1.22 1.30; Ta 2.41 -1.53 -1.58; Ta -3.09 0.87 0.77; N 1.68 2.89 0.40; Ta 2.03 2.18 -1.65; Ta -0.74 -2.77 -2.02; Ta 0.26 2.90 2.06"}, "at_the_top": {"neighbours": {"N": {"count": 2, "shortest_Å": 2.16, "mean_Å": 2.3}, "Si": {"count": 4, "shortest_Å": 2.64, "mean_Å": 2.9}, "Ta": {"count": 8, "shortest_Å": 3.07, "mean_Å": 3.57}}, "charge_e": 1.78, "volume_Å³": 14.4, "moment_μB": 0.0, "atoms_near": "N 1.14 -1.51 -1.05; N -0.77 2.12 0.92; Si 1.19 0.15 2.35; Si -1.49 0.07 -2.34; Si 0.12 1.86 -2.38; Ta -2.65 1.43 0.59; N 2.88 0.72 -0.91; Si 0.37 -2.25 2.17; Ta -0.24 -2.36 -2.36; N -1.77 -2.82 -0.98; Ta 3.00 1.54 1.00; Ta 1.86 -3.01 0.11; N -3.43 -0.72 0.52; Ta -1.04 1.28 3.19"}, "moving_most_across_the_top": "the guest", "at_the_end": {"neighbours": {"N": {"count": 4, "shortest_Å": 2.25, "mean_Å": 2.59}, "Si": {"count": 3, "shortest_Å": 2.8, "mean_Å": 2.86}, "Ta": {"count": 9, "shortest_Å": 3.02, "mean_Å": 3.45}}, "charge_e": 1.76, "volume_Å³": 14.0, "moment_μB": 0.0}, "jump_Å": 1.88, "neighbours_left_behind": 7, "other_atoms_that_moved_over_1_Å": [], "band": [[0.0, 0.0], [0.0, 0.05], [0.2, 0.18], [0.7, 0.41], [1.2, 0.27], [0.06], [1.9, -0.05]], "moved_with_spin": false, "rise_in_the_cell's_pressure_from_start_to_top_GPa": -0.14, "estimated_change_at_a_relaxed_volume_eV": {"barrier": 0.01}}}, {"hop": 4, "cell": 3, "between_sites_of": "Ta", "no_barrier": "From both sites the guest relaxed to within 1 Å of one place, so it makes no hop between them.", "no_binding": "Beside the vacancy the guest led to an arrangement that is lower for the host's own atom too, and that gain would count as binding.", "substitution_energy_eV": {"r²SCAN": 0.01, "PBEsol": -0.03, "RPBE": -0.03}, "barrier_of_the_host's_own_atom_eV": {"r²SCAN": 1.68, "PBEsol": 1.61, "RPBE": 1.57}, "in_r²SCAN": {"with_no_vacancy": {"distance_from_the_site_Å": 0.1, "neighbours": {"N": {"count": 2, "shortest_Å": 2.24, "mean_Å": 2.36}, "Si": {"count": 4, "shortest_Å": 2.78, "mean_Å": 2.91}, "Ta": {"count": 12, "shortest_Å": 2.8, "mean_Å": 3.47}}, "charge_e": 1.48, "volume_Å³": 13.6, "moment_μB": 0.0}, "at_the_start": {"neighbours": {"N": {"count": 4, "shortest_Å": 2.28, "mean_Å": 2.49}, "Si": {"count": 4, "shortest_Å": 2.92, "mean_Å": 3.04}, "Ta": {"count": 9, "shortest_Å": 3.06, "mean_Å": 3.52}}, "charge_e": 1.82, "volume_Å³": 13.9, "moment_μB": 0.0}}}], "run_times": ["r²SCAN relaxations and elastic bands in our DFT code, for a hop into a vacancy, 4 runs (109 atoms): 32 to 40 s each on one H200.", "searches for lower electronic states, and single points in r²SCAN, PBEsol and RPBE, in our DFT code, 7 runs (109 to 110 atoms): 40 to 133 s each on one H200.", "a search for paths on the learned potential PET-MAD-S 1.6, 4 runs (109 atoms): 54 to 721 s each on 4 vCPUs (AMD EPYC, Intel Xeon).", "r²SCAN relaxations and elastic bands in our DFT code, for a hop into a vacancy, 4 runs (109 atoms): 26 to 36 s each on one H100.", "searches for lower electronic states, and single points in r²SCAN, PBEsol and RPBE, in our DFT code, 8 runs (109 to 110 atoms): 39 to 109 s each on one H100.", "r²SCAN relaxations in our DFT code, of a guest on the host's site, 4 runs (110 atoms): 255 to 339 s each on 8 vCPUs (AMD EPYC).", "r²SCAN relaxation of an element's crystal in our DFT code, 2 runs (1 to 2 atoms): 11 to 22 s each on 8 vCPUs (AMD EPYC).", "PBEsol relaxation of an element's crystal in our DFT code, 2 runs (1 to 2 atoms): 8 to 14 s each on 8 vCPUs (AMD EPYC).", "RPBE relaxation of an element's crystal in our DFT code, 2 runs (1 to 2 atoms): 9 to 13 s each on 8 vCPUs (AMD EPYC)."]}